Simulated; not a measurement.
{"material": "rutile TiO₂ with 2 W for Ti and 1 Ti vacancy in 16 formula units, in the lowest arrangement found, stress-free", "wanted": "its energy against competing phases", "series": ["rutile TiO₂ with n times 2 W for Ti and 1 Ti vacancy, in the lowest arrangement found, stress-free: the share changes", "rutile TiO₂ with 2 M for Ti and 1 Ti vacancy in 16 formula units, in the lowest arrangement found, stress-free: M changes"], "method": "Plane-wave PAW DFT in VASP 6.6.1 (a patched build, r10), at 0 K and without spin, in a neutral periodic cell, Ti₁₃W₂O₃₂. It has a cutoff of 600 eV, mostly the GW potentials, a correction for Pulay stress, and 8 k-points, moved a quarter of a step off Γ. The learned potential PET-MAD relaxed all 27 distinct arrangements of the added and missing atoms. It then searched for distortions from 201 shaken starts, and PBEsol relaxed its lowest minimum. The arrangements had two searches, of which the second and longer favoured symmetric ones, and replaced the first only if PBEsol put it 3 meV per formula unit lower. Each functional relaxed the atoms and the lattice itself, and went on downhill wherever a vibration at Γ was unstable, alone or with a strain, whose stiffness was taken from the learned potential. So only distortions with this cell's period were tried. Each other phase has its own search and relaxations, in a cell and on a k-mesh of its own. The α-PbO₂-type cell had no test of its vibrations in DFT. HSE06's energies are for the r²SCAN+rVV10 structures, as PBEsol's on a fine k-mesh plus the hybrid's change from it on a coarse one.", "definitions": "A formula unit is that of the undoped host, TiO₂, with its share of any added or missing atoms. Energies have no zero-point or thermal part, and no surfaces. A cell's framework is the bonds of the cations on Ti's sites, up to 1.3 times each one's mean length. The cell counts as its phase while it keeps most of the ideal framework's bonds, gains few others, and keeps roughly its shape, so it may be tilted, distorted, or rebuilt around a dopant. Coordinations are Hoppe's effective ones.", "known_errors": ["Against measurements, where the first method is judged by marks that were set beforehand.", "The enthalpy from undoped rutile to anatase, brookite and α-PbO₂-type TiO₂, in r²SCAN+rVV10, PBEsol, the LDA and HSE06: 3 changes are off by 169%, 287%, 240% and 305% of their mean size (mark 50%); the sign is right in 0, 0, 0 and 0 of 3 (mark 100%). That misses.", "Every method here puts undoped anatase, brookite and α-PbO₂-type TiO₂ below rutile, though all three are measured to lie above it.", "In four cases, finer k-meshes moved these energies by up to 1.5 meV per formula unit (6% of that difference), and HSE06's by up to 4 meV (1% of that one).", "A doped cell is one arrangement, and not an average over them. So the arrangement, and the cell's shape, can decide the sign of a change, and of a trend with the share.", "The learned potential slightly favours polar forms. Of the first 135 cells that were searched again from another seed, two ended lower, by 1 and 4 meV per formula unit. "], "the anatase phase's energy over the rutile one's, in meV per formula unit": {"r²SCAN+rVV10": 30.2, "PBEsol": -23.8, "LDA": 7.0, "HSE06": -51.7, "methods_agree_on_the_sign": "no"}, "the α-PbO₂-type phase's energy over the rutile one's, in meV per formula unit": {"r²SCAN+rVV10": 5.6, "PBEsol": 7.8, "LDA": 3.1, "HSE06": 22.0, "methods_agree_on_the_sign": "yes"}, "changes": {"from": "rutile TiO₂, stress-free", "the anatase phase's energy over the rutile one's, in meV per formula unit": {"r²SCAN+rVV10": 34.5, "PBEsol": 39.0, "LDA": 41.6, "HSE06": 39.6, "methods_agree_on_the_sign": "yes"}, "the α-PbO₂-type phase's energy over the rutile one's, in meV per formula unit": {"r²SCAN+rVV10": 32.2, "PBEsol": 30.2, "LDA": 31.6, "HSE06": 28.2, "methods_agree_on_the_sign": "yes"}}, "each_phase_in_r²SCAN+rVV10": {"rutile": {"space_group": "Fmmm", "a_b_c_A": [4.608, 4.608, 2.944], "volume_per_formula_unit_A3": 31.26, "mean_bond_A_and_coordination": {"Ti": [1.951, 5.9], "W": [1.878, 5.1]}, "framework's_bonds": {"ideal": 90, "lost": 0, "new": 0}, "largest_shift_from_an_ideal_site_A": 0.22, "HSE06_gap_eV": 3.45}, "anatase": {"space_group": "C2", "a_b_c_A": [3.798, 3.798, 9.426], "volume_per_formula_unit_A3": 33.99, "mean_bond_A_and_coordination": {"Ti": [1.942, 5.8], "W": [1.871, 5.1]}, "framework's_bonds": {"ideal": 90, "lost": 0, "new": 0}, "largest_shift_from_an_ideal_site_A": 0.35, "HSE06_gap_eV": 3.43}, "α-PbO₂-type": {"space_group": "C2", "a_b_c_A": [4.538, 5.518, 4.927], "volume_per_formula_unit_A3": 30.84, "mean_bond_A_and_coordination": {"Ti": [1.936, 5.4], "W": [1.879, 5.2]}, "framework's_bonds": {"ideal": 90, "lost": 0, "new": 0}, "largest_shift_from_an_ideal_site_A": 0.29, "HSE06_gap_eV": 3.95}}, "run_times": ["a search with the learned potential PET-MAD, 3 runs (47 atoms): 223 to 325 s each on 16 vCPUs (AMD EPYC, Intel Xeon).", "a search with the learned potential PET-MAD, 3 runs (47 atoms): 273 to 473 s each on 32 vCPUs (AMD EPYC).", "PBEsol relaxation in VASP, 6 runs (47 atoms): 165 to 896 s each on 32 vCPUs (AMD EPYC, Intel Xeon).", "PBEsol forces on displaced atoms in VASP, 13 runs (47 atoms): 1,356 to 3,674 s each on 32 vCPUs (AMD EPYC, Intel Xeon).", "r²SCAN+rVV10 relaxation in VASP, 4 runs (47 atoms): 682 to 1,622 s each on 32 vCPUs (AMD EPYC, Intel Xeon).", "PBEsol permittivity and Born charges by perturbation theory in VASP, 3 runs (47 atoms): 1,895 to 3,706 s each on 32 vCPUs (AMD EPYC).", "r²SCAN+rVV10 forces on displaced atoms in VASP, 8 runs (47 atoms): 1,022 to 1,564 s each on 32 vCPUs (AMD EPYC, Intel Xeon).", "r²SCAN+rVV10 relaxation under constant forces in VASP, 3 runs (47 atoms): 1,541 to 2,246 s each on 32 vCPUs (AMD EPYC, Intel Xeon).", "r²SCAN+rVV10 levels on a fine mesh in VASP (47 atoms): 1,461 s on 32 vCPUs (AMD EPYC).", "PBEsol relaxation under constant forces in VASP, 4 runs (47 atoms): 428 to 1,247 s each on 32 vCPUs (AMD EPYC, Intel Xeon).", "PBEsol levels on a fine mesh in VASP, 4 runs (47 atoms): 819 to 881 s each on 32 vCPUs (AMD EPYC, Intel Xeon).", "LDA relaxation in VASP, 3 runs (47 atoms): 291 to 837 s each on 32 vCPUs (AMD EPYC, Intel Xeon).", "LDA forces on displaced atoms in VASP, 4 runs (47 atoms): 270 to 1,943 s each on 32 vCPUs (AMD EPYC).", "LDA permittivity and Born charges by perturbation theory in VASP (47 atoms): 3,307 s on 32 vCPUs (AMD EPYC).", "LDA relaxation under constant forces in VASP (47 atoms): 1,216 s on 32 vCPUs (AMD EPYC).", "LDA levels on a fine mesh in VASP (47 atoms): 1,210 s on 32 vCPUs (AMD EPYC).", "HSE06 single point in VASP, 3 runs (47 atoms): 1,804 to 2,799 s each on 32 vCPUs (AMD EPYC, Intel Xeon).", "dielectric-dependent hybrid single point in VASP (47 atoms): 1,372 s on 32 vCPUs (AMD EPYC)."]}